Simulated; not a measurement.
{"step": "MoOI3* → MoI3* + O*", "face": "Mo₅Si₃(110)", "about": "Part of a network of reactions for the thermal atomic layer deposition of Mo5Si3 on itself. The slab was cut from the crystal at rev-vdW-DF2's lattice (a = 9.661, c = 4.905 Å), and is 6.8 Å thick, with its lowest 39% of atoms held and Si outermost. In rev-vdW-DF2 it had the lowest surface energy of 18 endings of 3 low-index faces that aren't polar, each in its smallest cell, at chemical potentials midway between those of the film's equilibria with its two neighbouring solids. In rev-vdW-DF2's tests of this slab with Cl, CO and an adatom, a finer k-mesh than the energies' moved an energy of adsorption by up to 0.01 eV (0.7%), a wider cell (where the site was the same) by 0.010 eV (0.5%), and more held layers by 0.11 eV (5.8%), where the percentages are of those energies' mean size.", "method": "Plane-wave PAW DFT in our DFT code. rev-vdW-DF2 made the structures and vibrations, from starts that learned potentials proposed, and r²SCAN+rVV10, optB88-vdW and RPBE are single points on those structures. optB88-vdW is close kin to rev-vdW-DF2, so their agreement shows little, and RPBE has no dispersion, so it binds large fragments too weakly. A star marks what is adsorbed. Each fragment is alone in its cell on a clean face, where a film that grows is crowded and rough. Energies are electronic, with no zero-point energy unless they say so. The slab is Mo30Si24, with its lowest 21 atoms held, in a cell of 1.01 nm² by 25 Å, with a dipole correction. Its k-mesh is 2×2 shifted for structures and 3×3 for energies, which are extrapolated from a Gaussian smearing of 0.2 eV. Each energy had a search for lower electronic states. rev-vdW-DF2's also tested for a magnet, and the other methods have spin only where it found one. Wavenumbers are with the slab held still, so by the reduced mass the stretch of a bond to one of its atoms is too low, by up to about half where that atom is much the lighter. Reactants and products are each at their lowest found, and apart, from runs that aren't among those timed here. Atoms count as bonded within 1.22 times the sum of their covalent radii plus 0.1 Å, and hollows of different stacking aren't told apart.", "search": "The learned potential PET-MAD began 18 scans and 40 guesses with the bonds half made, and refined the lowest, which it also tried at 24 other places. Another learned potential climbed from 32 copies of the lowest tops. DFT tried 3 of the lowest paths, and a lower one may exist. Moves between sites and conformers are taken to be faster than the step. One calculator jumped between all these structures, which is the likely cause of any warning on its trajectory's energy.", "known_errors": ["Against 15 barriers of small molecules on Ru, Rh, Ir and NiAl, derived from measurements (three are those of functionals that match molecular beams, one of them RPBE), the mean absolute error was 0.41 eV (46% of the mean size) in rev-vdW-DF2, 0.50 (55%) in r²SCAN+rVV10, 0.35 (39%) in optB88-vdW and 0.16 (18%) in RPBE. On average rev-vdW-DF2 put the 7 from the gas 0.56 eV (77%) too low, the 5 splittings on the surface 0.29 eV (31%) too low and the 3 recombinations 0.28 eV (22%) too high. In rev-vdW-DF2, 29 differences between them of over 0.2 eV (0.87 on average) were 58% off, and 86% had the right sign. So rev-vdW-DF2 missed our pass mark (0.2 eV and 25%, with differences under 50% off and 85% right in sign). RPBE met it. Trends between faces are barely tested. No measured case had a halogen, a precursor or a large ligand, or was on Mo or a silicide.", "In all 26 whole reactions that were checked against tabulated enthalpies (of metal halides, carbonyls and RuO₄), all four methods put the way from the gaseous precursor to the film too far uphill, by a mean 1.6 to 1.9 eV a molecule (47% to 57% of the mean size). Their spread doesn't show this error, and how it's shared among the steps is unknown.", "A random 162 steps were searched again on PET-MAD alone, about three times as hard and from another seed. In rev-vdW-DF2 its top was over 0.1 eV lower (about 14% of a typical barrier) in 24, and that much higher in 11. Only 10 of the lower ones were converged saddles that lead to the products, and those were at most 0.5 eV lower.", "As a test of the program alone, VASP made r²SCAN+rVV10 single points on the same structures for 1099 steps of smaller fragments without spin. Its barriers differed from our DFT code's by a mean 0.004 eV (0.6% of their mean size), and by at most 0.03."], "outcome": "The top is a saddle that was converged on DFT's forces, with a negative curvature along its mode. DFT relaxations from its two sides gave the structures before and after it. Those could stop at 0.05 eV/Å, so either may be a shelf and no true minimum.", "top_above_the_reactants_eV": {"rev-vdW-DF2": 0.18, "r²SCAN+rVV10": 0.18, "optB88-vdW": 0.18, "RPBE": 0.21, "range": "0.03 eV, 16% of their mean size (0.00 eV without RPBE)"}, "reaction_energy_eV": {"rev-vdW-DF2": -1.33, "r²SCAN+rVV10": -1.43, "optB88-vdW": -1.33, "RPBE": -1.26, "range": "0.17 eV, 13% of their mean size (0.10 eV without RPBE)", "signs": "agree"}, "rates": {"about": "By transition-state theory, at kT/h over the highest in free energy of the top and the two sides, with no tunnelling, diffusion or count of equivalent paths. Where two fragments meet, a constant is per site, and is to be multiplied by both coverages. The adsorbate's atoms vibrate harmonically on a rigid slab, with imaginary modes and those under 50 cm⁻¹ raised to that, which understates the entropy of what is loosely bound.", "°C": [200, 300, 400], "forward": {"rev-vdW-DF2_zero_point_change_to_the_top_eV": -0.02, "rev-vdW-DF2_prefactor_over_the_top_at_300_°C_per_s": "4.8e+12", "log10_rate_constant_per_s": {"rev-vdW-DF2": [11.0, 11.3, 11.5], "r²SCAN+rVV10": [10.9, 11.3, 11.5], "optB88-vdW": [10.9, 11.3, 11.5], "RPBE": [10.7, 11.1, 11.3], "range": [0.3, 0.2, 0.2], "range_without_RPBE": [0.1, 0.0, 0.0]}}, "backward": {"rev-vdW-DF2_zero_point_change_to_the_top_eV": -0.02, "rev-vdW-DF2_prefactor_over_the_top_at_300_°C_per_s": "5.9e+12", "log10_rate_constant_per_s": {"rev-vdW-DF2": [-3.1, -0.3, 1.6], "r²SCAN+rVV10": [-4.2, -1.2, 0.9], "optB88-vdW": [-3.2, -0.4, 1.6], "RPBE": [-2.7, 0.0, 1.9], "range": [1.5, 1.2, 1.0], "range_without_RPBE": [1.1, 0.9, 0.7]}}}, "in_rev-vdW-DF2": {"apart": {"MoOI3*": "Mo to 3 Mo and 3 Si; I to 2 Mo (×2); O to 1 Si", "MoI3*": "Mo to 3 Mo and 3 Si; I to 2 Mo (×2)", "O*": "O to 2 Mo and 1 Si"}, "along_the_path": {"before": {"eV_against_the_top_on_the_structures_mesh": -0.18, "parting_Mo1–O5_Å": 2.06, "bonded": "Mo to 3 Mo and 3 Si; I to 2 Mo (×2); O to 1 Si"}, "top": {"eV_against_the_top_on_the_structures_mesh": 0.0, "parting_Mo1–O5_Å": 2.31, "bonded": "Mo to 3 Mo and 3 Si; I to 2 Mo (×2); O to 2 Si"}, "after": {"eV_against_the_top_on_the_structures_mesh": -1.03, "parting_Mo1–O5_Å": 3.55, "bonded": "Mo to 3 Mo and 3 Si; I to 2 Mo (×2); O to 2 Si"}}, "at_the_top": {"bonds_to_the_slab_Å": {"Mo1–Si(s)": [2.5, 2.5, 2.54], "Mo1–Mo(s)": [3.03, 3.04, 3.19], "I2–Mo(s)": [2.83, 2.86], "I3–Mo(s)": [2.76, 2.83], "O5–Si(s)": [1.65, 2.23]}, "own_bonds_Å": {"Mo1–I2": 2.89, "Mo1–I3": 2.84, "Mo1–I4": 2.77, "Mo1–O5": 2.31}, "bader_charge_e": -1.62, "bader_charges_e": {"Mo1": 0.64, "I2": -0.27, "I3": -0.23, "I4": -0.37, "O5": -1.39}, "work_function_eV": {"clean": 4.92, "with_it": 5.26}, "d_band_centre_of_the_bonded_atoms_when_clean_eV": -0.34, "largest_move_of_a_slab_atom_Å": 0.34, "wavenumbers_cm-1": "135i 27 60 62 74 91 98 109 120 136 180 189 218 241 683", "structure_Å": "Mo1 0.00 0.00 0.92; I2 -2.79 0.37 1.57; I3 0.58 -2.71 1.52; I4 0.84 0.12 3.55; O5 -0.16 2.27 1.35; Mo(s) 0.67 0.50 -2.00; Si(s) -1.01 -1.26 -0.99; Mo(s) 1.74 -1.98 -0.88; Mo(s) -1.97 1.34 -0.96; Si(s) 2.33 0.47 0.13; Si(s) 0.73 2.24 -0.03; Mo(s) -3.74 -0.63 -0.94; Mo(s) -0.11 -4.01 -0.90; Si(s) -1.35 3.64 0.06"}}, "run_times": ["a search for a fragment's poses with the learned potential PET-MAD (59 atoms): 747 s on 16 vCPUs (Intel Xeon).", "a search for a step's saddles with the learned potential PET-MAD (59 atoms): 1,664 s on 16 vCPUs (Intel Xeon).", "rev-vdW-DF2 search for a saddle and its ends in our DFT code, with the learned potential PET-MAD choosing the steps, 2 runs (59 atoms): 529 to 1,069 s each on 16 vCPUs (AMD EPYC, Intel Xeon).", "rev-vdW-DF2 relaxation of a slab in our DFT code (54 atoms): 20 s on 16 vCPUs (AMD EPYC).", "rev-vdW-DF2 single point on a slab in our DFT code, with a search for lower electronic states, 3 runs (54 to 59 atoms): 17 to 217 s each on 16 vCPUs (AMD EPYC, Intel Xeon).", "r²SCAN+rVV10 single point on a slab in our DFT code, with a search for lower electronic states, 2 runs (54 to 59 atoms): 51 to 197 s each on 16 vCPUs (AMD EPYC, Intel Xeon).", "optB88-vdW single point on a slab in our DFT code, with a search for lower electronic states, 2 runs (54 to 59 atoms): 41 to 61 s each on 16 vCPUs (Intel Xeon).", "RPBE single point on a slab in our DFT code, with a search for lower electronic states, 2 runs (54 to 59 atoms): 30 to 41 s each on 16 vCPUs (AMD EPYC, Intel Xeon).", "searches for saddles and their ends with a learned potential, and not DFT (59 atoms): 27 s on one shared H100.", "rev-vdW-DF2 force constants of an adsorbate by finite differences in our DFT code (59 atoms): 329 s on 16 vCPUs (AMD EPYC)."]}